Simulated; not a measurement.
{"formula": "KGaCl4", "space_group": "Pnna", "property": "electric field gradients and quadrupole couplings", "method": {"name": "r²SCAN+rVV10", "program": "dft", "known_error": "In our tests on 74 crystals, 83 quadrupole couplings of various elements lay typically 10% from the measured ones, and within 25% four times in five, though small ones can be far off."}, "notes": ["The gradients are for atoms at rest. Vzz is the tensor's principal value of largest size. A coupling is the size of eQVzz/h, for the isotope's tabulated quadrupole moment Q (Stone, IAEA, INDC(NDS)-0833, 2021). A site's number counts its element's sites in the structure's order.", "The remaining notes are on the crystal's structure and ground state.", "The gap of a halide in r²SCAN+rVV10 is typically 25 to 35% too narrow, by our tests."], "caution": "Some of these results are doubtful; see the notes after them.", "structure": {"cell": {"a": 7.262, "b": 9.621, "c": 9.531}, "sites": [["K", "4d", 0.1804, 0.25, 0.25], ["Ga", "4c", 0.25, 0, 0.6832], ["Cl", "8e", 0.0121, 0.0454, 0.8164], ["Cl", "8e", 0.1663, 0.6768, 0.9459]], "relaxed_in": "r²SCAN+rVV10", "starting_structure": "a measured one from the Crystallography Open Database"}, "values": {"sites": {"K": {"Vzz_1e21_V_per_m2": 0.44, "asymmetry": 0.86, "isotope": "39K", "quadrupole_coupling_size_MHz": 0.647, "highest_NQR_line_MHz": 0.361}, "Ga": {"Vzz_1e21_V_per_m2": -1.4, "asymmetry": 0.5, "isotope": "69Ga", "quadrupole_coupling_size_MHz": 5.77, "highest_NQR_line_MHz": 3.0}, "Cl1": {"Vzz_1e21_V_per_m2": 17.2, "asymmetry": 0.06, "Vzz_axis": "towards a neighbouring Ga", "isotope": "35Cl", "quadrupole_coupling_size_MHz": 34.1, "highest_NQR_line_MHz": 17.0}, "Cl2": {"Vzz_1e21_V_per_m2": 17.0, "asymmetry": 0.14, "Vzz_axis": "towards a neighbouring Ga", "isotope": "35Cl", "quadrupole_coupling_size_MHz": 33.6, "highest_NQR_line_MHz": 16.9}}}, "ground_state": {"method": "r²SCAN+rVV10", "program": "dft", "energy_above_hull_meV_per_atom": 0, "magnetic_order": "none"}, "notes_on_the_results": {"notes": ["By Löwdin's projections, Cl1's p orbital along the axis of Vzz holds 1.63 electrons, and the two across it 1.92 each on average; Cl2's p orbital along the axis of Vzz holds 1.63 electrons, and the two across it 1.92 each on average. These counts move charge from anions to cations, so they compare only between sites with like neighbours, and to about 0.03 electron. In our tests such counts followed large changes of a gradient, but not always those of about 10%.", "Where the asymmetry is near 1, Vzz's sign and axis say little.", "The remaining notes are on the crystal's structure and ground state.", "Its volume ends 5% smaller than in the measured structure from which it began, which is beyond the usual error.", "The crystal's relaxation began in space group P2_1/c with 24 atoms in the primitive cell, and ended within 0.03 Å of the higher symmetry of space group Pnna."]}, "run_times": {"this_property": ["r²SCAN+rVV10 single point with electric field gradients (24 atoms, 60 k-points): 13 s on 16 vCPUs (AMD EPYC).", "r²SCAN+rVV10 single point (24 atoms, 60 k-points): 18 s on 16 vCPUs (AMD EPYC).", "Together these used 8.3 vCPU-minutes."]}}